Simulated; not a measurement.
{"formula": "Ba(IO3)2·H2O", "space_group": "C2/c", "property": "the volume at which its energy is least, and the bulk modulus", "method": {"name": "AFQMC on the volume, starting from the crystal as relaxed in r²SCAN", "program": "Our DFT code; VASP 6.6.1", "by_quantity": ["volume: AFQMC; in a supercell of 24 atoms, carried to the infinite crystal by the RPA"], "in_general": "Auxiliary-field quantum Monte Carlo (AFQMC), without a constraint, in a supercell of up to 168 electrons, carried to the infinite crystal by Hartree–Fock and the random-phase approximation (RPA). It takes three volumes, without vibrations. For twelve simple crystals its volumes lay 0.9% above the measurements in Goldzak et al. (2022) on average, and r²SCAN's 1.2%. Its bulk moduli missed by 2% (at most 8%), and r²SCAN's by 3%. Our DFT code does the random walk, with harder atomic datasets than a ground state's, at their own cutoff. VASP gives Hartree–Fock and the RPA. Our own scripts choose the supercells, extrapolate in the basis and the k-mesh, and add the parts.", "caveats": ["Our DFT code calculated the energy by auxiliary-field quantum Monte Carlo (AFQMC) at 13.57, 14.99 and 16.57 Å³ per atom, in a supercell of 24 atoms at one k-point, with a basis made from PBEsol's orbitals. VASP carried it to the infinite crystal by the random-phase approximation (RPA) on Hartree–Fock orbitals. The cell's shape changes as it does under a slight pressure in r²SCAN. At each volume, r²SCAN relaxed the atoms.", "The errors are judged from the walk's noise, and from our tests on other crystals against measurements and in larger supercells."]}, "notes": ["Our DFT code calculated the energy by auxiliary-field quantum Monte Carlo (AFQMC) at 13.57, 14.99 and 16.57 Å³ per atom, in a supercell of 24 atoms at one k-point, with a basis made from PBEsol's orbitals. VASP carried it to the infinite crystal by the random-phase approximation (RPA) on Hartree–Fock orbitals. The cell's shape changes as it does under a slight pressure in r²SCAN. At each volume, r²SCAN relaxed the atoms.", "The errors are judged from the walk's noise, and from our tests on other crystals against measurements and in larger supercells. The curve's shape is r²SCAN's: the volume takes only its slope from AFQMC, and the bulk modulus its curvature too."], "values": {"volume_by_AFQMC_in_Å³_per_atom": 14.78, "correction_by_AFQMC_to_the_volume_in_%": -1.4, "bulk_modulus_by_AFQMC_in_GPa": null}, "structure": {"cell": {"a": 13.22, "b": 8.024, "c": 9.031, "beta": 131.3}, "sites": [["Ba", "4e", 0, 0.14, 0.25], ["H", "8f", 0.033, 0.2647, 0.8625], ["I", "8f", 0.1861, 0.4641, 0.6961], ["O", "4e", 0, 0.8045, 0.25], ["O", "8f", 0.0871, 0.3444, 0.0926], ["O", "8f", 0.1467, 0.0493, 0.6335], ["O", "8f", 0.1847, 0.4076, 0.5007]], "relaxed_in": "r²SCAN", "starting_structure": "a measured one from the Crystallography Open Database"}, "notes_on_the_results": {"notes": ["Volume by AFQMC: 14.78 ± 0.21 Å³ per atom, with the atoms at rest, which is 1.4% smaller than r²SCAN's 14.99. The difference is no more than the error, so it doesn't settle which volume is the larger.", "Bulk modulus by AFQMC: no value, since its error is over 15%. The three energies give 27 ± 5 GPa, which is too unsure to count as a value.", "From the smallest volume to the largest, AFQMC's energy changes by 5 meV per atom, and r²SCAN's by −4. Of AFQMC's, Hartree–Fock gives −66, the RPA's correlation 67 and the walk 4.", "Found in the same way, and set against r²SCAN's, the volume with Hartree–Fock alone is far over 5% larger, and with the RPA on Hartree–Fock orbitals it is about 1% smaller."], "on_the_method": {"uncertainty_of_the_calculation": {"volume": "0.21 Å³ per atom"}}}, "run_times": {"this_calculation": ["Our DFT code, PBEsol ground state (24 atoms, 12 k-points): 10 s on 4 vCPUs (AMD EPYC).", "Our DFT code, r²SCAN relaxation in a fixed cell, 7 runs (24 atoms, 108 k-points): from 19 s (3 steps) to 40 s (7 steps) on 16 vCPUs, summing to 3.6 min.", "Our DFT code, free-projection AFQMC energy with its PBEsol orbitals, 3 runs (24 atoms, 1 k-point, 132 correlated electrons, 429 orbitals): from 48 min (statistical error of 0.4 meV per atom) to 86 min (statistical error of 0.8 meV per atom) on 60 vCPUs (AMD EPYC), summing to 3.6 h."]}}